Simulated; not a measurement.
{"formula": "MnTiVSe2S2", "space_group": "Cm", "property": "infrared spectrum", "method": {"name": "r²SCAN, from the harmonic vibrations at Γ and the Born charges, with those charges from Berry phases, and with the electronic permittivity in PBEsol+U (U = 3.9 eV on Mn and 2.4 eV on V)", "program": "dft", "known_error": "In our tests of r²SCAN on 200 measured infrared and Raman lines of 41 crystals, half of the frequencies were within 1.6% and nine in ten within 7%, soft ones worst, but no intensity was compared with a measurement; none of those tests was on a magnet."}, "notes": ["By symmetry, the optical modes are 12A′ + 6A″, seen in both Raman and infrared spectra.", "Only a few kinds of bond are examined in naming a mode's motion, so it may also stretch others.", "The magnetic order has less symmetry than the atoms, and the modes are averaged over its domains, so any splitting that it causes is left out.", "The lines are at their harmonic, transverse frequencies. Stability away from Γ wasn't calculated. Intensities are areas, averaged over directions and for a mole of the formula as it's written. A relative one has the largest as 100. Brackets give the direction of the field that is absorbed. Only the main shares of the kinetic energy are given.", "The remaining notes are on the crystal's structure and ground state.", "r²SCAN can choose the wrong magnetic order, or give one to a crystal that really has none."], "caution": "Some of these results are doubtful; see the notes after them.", "structure": {"cell": {"a": 13.544, "b": 3.576, "c": 6.207, "beta": 116.62}, "sites": [["Mn", "2a", 0, 0, 0], ["Ti", "2a", 0.2604, 0, 0.2179], ["V", "2a", 0.748, 0, 0.7925], ["Se", "2a", 0.3682, 0, 0.7051], ["Se", "2a", 0.6399, 0, 0.3158], ["S", "2a", 0.1303, 0, 0.8142], ["S", "2a", 0.8782, 0, 0.2145]], "relaxed_in": "r²SCAN", "starting_structure": "a calculated one from the Open Quantum Materials Database"}, "values": {"infrared_active_lines": 18, "strongest_line_cm-1": 267, "its_intensity_km_per_mol": 767, "total_intensity_km_per_mol": 2945, "highest_polar_longitudinal_frequency_cm-1": 392, "lines": [{"frequency_cm-1": 113, "symmetry": "A″ (∥ b)", "relative_intensity": 4, "raman_active": true, "kinetic_energy": "Mn 42%, Ti 32%"}, {"frequency_cm-1": 122, "symmetry": "A′ (⊥ b)", "relative_intensity": 1, "raman_active": true, "kinetic_energy": "Se 68%"}, {"frequency_cm-1": 129, "symmetry": "A″ (∥ b)", "relative_intensity": 2, "raman_active": true, "kinetic_energy": "Se 64%, V 19%"}, {"frequency_cm-1": 134, "symmetry": "A′ (⊥ b)", "relative_intensity": 4, "raman_active": true, "kinetic_energy": "Mn 58%, Se 23%"}, {"frequency_cm-1": 147, "symmetry": "A″ (∥ b)", "relative_intensity": 86, "raman_active": true, "kinetic_energy": "Ti 27%, Mn 25%, Se 25%"}, {"frequency_cm-1": 167, "symmetry": "A′ (⊥ b)", "relative_intensity": 42, "raman_active": true, "kinetic_energy": "Mn 60%, Se 22%"}, {"frequency_cm-1": 171, "symmetry": "A′ (⊥ b)", "relative_intensity": 10, "raman_active": true, "kinetic_energy": "Se 41%, S 24%, Ti 21%"}, {"frequency_cm-1": 176, "symmetry": "A′ (⊥ b)", "relative_intensity": 2, "raman_active": true, "kinetic_energy": "Se 49%, S 24%, V 20%"}, {"frequency_cm-1": 187, "symmetry": "A″ (∥ b)", "relative_intensity": 8, "raman_active": true, "kinetic_energy": "Se 53%, S 18%, V 17%"}, {"frequency_cm-1": 187, "symmetry": "A′ (⊥ b)", "relative_intensity": 3, "raman_active": true, "kinetic_energy": "Se 54%, V 16%"}, {"frequency_cm-1": 232, "symmetry": "A′ (⊥ b)", "relative_intensity": 18, "raman_active": true, "kinetic_energy": "V 49%, Se 32%"}, {"frequency_cm-1": 249, "symmetry": "A′ (⊥ b)", "relative_intensity": 12, "raman_active": true, "kinetic_energy": "Ti 43%, Se 22%, S 21%"}, {"frequency_cm-1": 267, "symmetry": "A″ (∥ b)", "relative_intensity": 100, "raman_active": true, "kinetic_energy": "S 72%, Ti 25%", "motion": "stretches Ti–S"}, {"frequency_cm-1": 289, "symmetry": "A′ (⊥ b)", "relative_intensity": 18, "raman_active": true, "kinetic_energy": "S 70%, V 21%", "motion": "stretches V–S"}, {"frequency_cm-1": 290, "symmetry": "A″ (∥ b)", "relative_intensity": 17, "raman_active": true, "kinetic_energy": "S 60%, V 37%", "motion": "stretches V–S"}, {"frequency_cm-1": 311, "symmetry": "A′ (⊥ b)", "relative_intensity": 7, "raman_active": true, "kinetic_energy": "S 73%, V 16%", "motion": "stretches V–S"}, {"frequency_cm-1": 346, "symmetry": "A′ (⊥ b)", "relative_intensity": 23, "raman_active": true, "kinetic_energy": "S 69%, Ti 24%", "motion": "stretches Ti–S"}, {"frequency_cm-1": 384, "symmetry": "A′ (⊥ b)", "relative_intensity": 26, "raman_active": true, "kinetic_energy": "S 52%, Ti 34%", "motion": "stretches Ti–S"}]}, "ground_state": {"method": "r²SCAN", "program": "dft", "energy_above_hull_meV_per_atom": 0, "magnetic_order": "antiferromagnetic"}, "notes_on_the_results": {"notes": ["HSE06 gave no electronic permittivity. The response to a field didn't converge with the k-points of our usual mesh, and no finer one was run. So PBEsol stood in for HSE06, with a U of 3.9 eV on Mn and 2.4 eV on V. In our tests PBEsol+U's value was 8 to 34% above HSE06's in seven magnets, and 81% in one with a narrow gap, so it doesn't compare well with another crystal's in HSE06.", "The second strongest line, at 147 cm⁻¹, is 86% as strong as the strongest, so a small error could make them change places.", "The Born charges, as means over directions and each element's atoms, are 2.74 for Mn, 4.61 for Ti, 0.35 for V, −2.35 for Se and −1.50 for S. A line's dipole needn't follow from the mean Born charges, since their principal values run from 1.68 to 3.95 for Mn, from 2.77 to 7.08 for Ti, from −0.03 to 1.02 for V, from −3.62 to −1.46 for Se and from −3.03 to −0.44 for S.", "The remaining notes are on the crystal's structure and ground state.", "In its magnetic order, a distortion shifts atoms by up to 0.01 Å, which is averaged out in the structure that is given.", "Without a U, the gap in r²SCAN of a compound with moments on an open d shell can be several times too narrow."]}, "run_times": {"this_property": ["r²SCAN finite-difference Γ-point phonons with their ground state (14 atoms, 180 k-points, spin-polarised): 31 min on 16 vCPUs (Intel Xeon).", "r²SCAN single point with Berry-phase polarisation, 43 runs (14 atoms, 6×6×6 k-mesh, spin-polarised): 31 s to 3.0 min each on 16 vCPUs, summing to 54 min.", "HSE06 single point (14 atoms, 36 k-points, spin-polarised): 72 s on 16 vCPUs (Intel Xeon).", "HSE06 DFPT permittivity and Born charges with their ground state (14 atoms, 36 k-points, spin-polarised): 48 min on 32 vCPUs (Intel Xeon).", "PBEsol+U single point, 8 runs (14 atoms, spin-polarised): from 9 s (3×3×3 k-mesh, light settings) to 34 s (48 k-points) on 4 vCPUs (AMD EPYC), summing to 2.6 min.", "PBEsol+U single point (14 atoms, 180 k-points, spin-polarised): 25 s on 16 vCPUs (Intel Xeon).", "PBEsol+U search for the lowest filling of the orbitals, 2 runs (14 atoms, 8 k-points, spin-polarised, light settings): 5 to 13 s each on 4 vCPUs (AMD EPYC).", "PBEsol+U single point with band energies, 3 runs (14 atoms, 180 k-points, spin-polarised): from 34 s (bands at 15 k-points) to 89 s (bands at 260 k-points) on 16 vCPUs (Intel Xeon), summing to 3.2 min.", "PBEsol+U DFPT permittivity and Born charges with their ground state (14 atoms, 180 k-points, 384-point k-mesh for the density and further k-points of its own for the field's response, spin-polarised): 22 min on 32 vCPUs (Intel Xeon).", "Together these used 62 vCPU-hours."]}}